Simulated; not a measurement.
{"formula": "NaAsS2", "space_group": "P2_1/c", "property": "the band gap in the modified Becke–Johnson potential, a semilocal stand-in for a hybrid", "method": {"name": "the mBJ potential, starting from the crystal as relaxed in r²SCAN", "program": "VASP 6.6.1", "run_in": "mBJ", "in_general": "Tran and Blaha's potential (2009) is made for gaps. It is self-consistent on the ground state's structure and magnetic order, without spin–orbit coupling. In our tests against measured gaps, it erred by 0.2 eV without bias for 29 common s–p semiconductors, where r²SCAN was 0.55 too low. mBJ averaged 0.7 too low for wide-gap insulators, 0.4 for empty d shells and 1.3 for copper(I). Open d shells can be far off. VASP gives the potential and its levels, and our own scripts find the band edges.", "caveats": ["The authors of mBJ fitted its two parameters to the measured band gaps of 23 solids, and this crystal may have been among them."]}, "structure": {"cell": {"a": 5.855, "b": 11.526, "c": 5.608, "beta": 90.65}, "sites": [["Na", "4e", -0.0013, 0.1248, 0.2631], ["As", "4e", 0.4423, 0.1444, 0.7499], ["S", "4e", 0.0725, 0.1258, 0.7644], ["S", "4e", 0.4942, 0.6606, 0.1605]], "relaxed_in": "r²SCAN", "starting_structure": "a measured one from the Crystallography Open Database"}, "values": {"band_gap_in_mBJ_in_eV": 1.85, "excess_of_the_least_direct_gap_over_the_band_gap_in_mBJ_in_eV": 0}, "notes_on_the_results": {"notes": ["Band gap in mBJ, by VASP, on the structure that r²SCAN gave: 1.85 eV, direct, at the zone-boundary point k = (0.5, 0, 0). Here k is in the reciprocal axes of the conventional cell.", "The potential's strength c, which follows from the cell's mean of |∇ρ|/ρ, is 1.29. Becke and Johnson's own potential has c = 1.", "Band gap in r²SCAN itself, by our DFT code in the ground state: 1.55 eV, direct, at the zone-boundary point k = (0.5, 0, 0)."]}, "run_times": {"this_calculation": ["VASP, mBJ ground state and band-edge search (16 atoms, 24 k-points): 4.3 min on 16 vCPUs (AMD EPYC)."]}}